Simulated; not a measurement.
{"formula": "Y5PdSb2", "space_group": "Pnma", "property": "Mössbauer parameters", "of": {"nucleus": "121Sb"}, "method": {"name": "r²SCAN+rVV10", "program": "dft", "known_error": "In our tests its isomer shifts missed 16 measured ones by 0.5 mm/s on average, and its quadrupole couplings missed 83 measured ones of various elements, three of them Sb's, by 10% in the median."}, "notes": ["The parameters are for atoms at rest. Velocities are for the γ ray of 37.13 keV. The coupling is eQVzz, for the ground level's tabulated quadrupole moment Q of −543 mb (Stone, IAEA, INDC(NDS)-0833, 2021).", "The hyperfine field rests on the calculated magnetic order, leaves out its orbital and dipolar parts, and isn't given as a value. At Sb in Pd₂MnSb it was 15% too large (Phys. Rev. C 13, OSTI 7362589).", "The isomer shift is against InSb, from the density at the nucleus by a straight line that is fitted to the measured shifts of 16 sites. In our tests that line put InSb itself at +0.47 mm/s, and not at zero. How well it ranks similar crystals hasn't been tested.", "Spin–orbit coupling is left out, which can move the gradients at and beside Sb. In our tests it moved some heavy elements' by next to nothing, and Bi's in Bi₂Se₃ by over half.", "The gradients are those of the magnetic state, whose order, uneven filling of the orbitals or slight distortion can give a site a gradient or an asymmetry that the structure's symmetry forbids.", "Where the asymmetry is near 1, the signs and Vzz's axis say little."], "caution": "The crystal's structure or ground state is in some doubt; see the notes after the results.", "values": {"sites": {"Sb": {"isomer_shift_mm_per_s": 1.76, "quadrupole_coupling_mm_per_s": 2.49, "Vzz_1e21_V_per_m2": -5.67, "asymmetry": 0.86, "Vzz_axis": "at 42° to its shortest bond (to Y)", "contact_hyperfine_field_T": null}}}, "structure": {"cell": {"a": 12.232, "b": 8.841, "c": 8.01}, "sites": [["Y", "4c", 0.0002, 0.25, 0.0402], ["Y", "4c", 0.2128, 0.25, 0.3322], ["Y", "4c", 0.3039, 0.25, 0.8589], ["Y", "8d", 0.0707, 0.0432, 0.6822], ["Pd", "4c", 0.486, 0.25, 0.0804], ["Sb", "8d", 0.1738, 0.5062, 0.061]], "relaxed_in": "r²SCAN+rVV10", "starting_structure": "a guess, made by putting other elements into another crystal's structure, and relaxing or resizing it with learned potentials"}, "ground_state": {"method": "r²SCAN+rVV10", "program": "dft", "energy_above_hull_meV_per_atom": 0, "magnetic_order": "ferromagnetic", "kind_of_order_is_decided_in_this_method": false}, "notes_on_the_results": {"notes": ["At Sb the calculation gives a contact hyperfine field of −1.0 T, counted as positive along the crystal's net spin moment.", "By Löwdin's projections, Sb's valence shell holds 1.49 s and 3.95 p electrons, of which the p orbital along the axis of Vzz holds 1.33 electrons, and the two across it 1.31 each on average. These counts move charge from anions to cations, so they compare only between sites with like neighbours, and to about 0.03 electron. In our tests an imbalance of under 0.2 electron followed the gradient poorly. In a few test crystals an s electron was worth about −19 mm/s of shift, and a p electron +1.", "The remaining notes are on the crystal's structure and ground state.", "The magnetic order is undecided, since a rougher run with opposed spins, which are slight within the atomic spheres, ended near or below parallel spins and wasn't followed up. DFT often gives a metal weak moments that the real one lacks, so this one's may not be real."]}, "run_times": {"this_property": ["r²SCAN+rVV10 single point with electric field gradients, 2 runs (32 atoms, spin-polarised): 3.3 min (72 k-points) and 5.5 min (120 k-points) on 16 vCPUs (Intel Xeon).", "r²SCAN+rVV10 single point (32 atoms, 96 k-points, spin-polarised): 8.4 min on 16 vCPUs (Intel Xeon).", "Together these used 4.6 vCPU-hours."]}}